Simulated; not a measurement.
{"formula": "Sc3Zn2Ga4", "space_group": "C2/m", "property": "relaxed structure and formation energy", "method": {"name": "r²SCAN", "program": "dft", "known_error": "On alloys and other crystals with few anions or none in our tests, it missed measured formation enthalpies by 0.05 eV per atom and volumes by 1.5% on average. Its competing phases and elements may have used any of our builds. Put on one zero, their energies agreed within 0.13 meV per atom in nine of ten, but about one magnetic run in fifty ended in another state."}, "notes": ["A learned potential took the relaxation's first steps, and DFT finished it. No distortion of lower symmetry was looked for, except any that an order of spins or orbitals brings, so the crystal may be unstable against one.", "The hull is built from a list of measured and predicted phases of these elements, in the same method. Most of those were relaxed by a learned potential and then loosely by DFT, which in a few left the potential's cell as it was.", "In our tests the cohesive energies of 22 transition metals missed by 0.4 eV per atom on average, and a compound carries its elements' errors in proportion.", "The states at the Fermi level are averaged over about 0.1 eV.", "A label such as Sc1 counts that element's sites, in the structure's order.", "The formation energy is relative to hcp Sc (ferromagnetic in r²SCAN, unlike the real metal; the moments lower that metal by about 40 meV per Sc atom), hcp Zn and α-Ga.", "Our list of phases has no other structure of this formula, so none was compared."], "caution": "Some of these results are doubtful; see the notes after them.", "values": {"formation_energy_eV_per_atom": -0.6, "energy_above_hull_meV_per_atom": 19, "cohesive_energy_eV_per_atom": 3.53, "band_gap_eV": 0.0, "states_at_fermi_level_per_eV_per_atom": 0.47, "unenhanced_sommerfeld_coefficient_mJ_per_K2_per_mol_of_atoms": 1.11, "density_g_per_cm3": 5.8, "volume_Å3_per_atom": 17.33, "magnetic_order": "none", "list_of_orders": [{"order": "parallel spins", "energy_meV_per_magnetic_atom": -2.1}, {"order": "no moments", "energy_meV_per_magnetic_atom": 0}], "dimensions_of_bonding": 3, "is_polar": false, "nearest_neighbours_Å": {"Zn–Ga": 2.45, "Sc–Zn": 2.94, "Sc–Ga": 2.95}, "neighbours": {"Sc1": "8 Ga (2 at 2.95, 4 at 2.96 and 2 at 2.98 Å), 4 Zn at 2.99 Å and 2 Sc at 3.30 Å", "Sc2": "4 Zn (1 at 2.94 and 3 at 2.96 Å), 8 Ga at 2.95 to 2.99 Å and 2 Sc at 3.26 and 3.30 Å", "Zn": "3 Ga at 2.45 Å and 6 Sc (1 at 2.94, 3 at 2.96 and 2 at 2.99 Å)", "Ga1": "2 Zn at 2.45 Å, 1 Ga at 2.51 Å and 6 Sc (1 at 2.95, 1 at 2.96 and 4 at 2.97 Å)", "Ga2": "1 Zn at 2.45 Å, 2 Ga at 2.50 Å and 6 Sc at 2.95 to 2.99 Å"}, "lowest_mixture_of_other_formulas": [{"formula": "ScZnGa", "space_group": "P6_3mc", "share_of_atoms": 0.667, "formation_energy_eV_per_atom": -0.617, "structure_is_from": "our own calculations"}, {"formula": "ScGa2", "space_group": "Imma", "share_of_atoms": 0.333, "formation_energy_eV_per_atom": -0.624, "structure_is_from": "the Materials Project"}], "energy_above_that_mixture_meV_per_atom": 19}, "structure": {"cell": {"a": 9.903, "b": 4.275, "c": 8.095, "beta": 114.45}, "sites": [["Sc", "2a", 0, 0, 0], ["Sc", "4i", 0.3352, 0, 0.3332], ["Zn", "4i", 0.3855, 0, 0.7176], ["Ga", "4i", 0.058, 0, 0.3885], ["Ga", "4i", 0.2778, 0, 0.9405]], "relaxed_in": "r²SCAN", "before_relaxation": {"source": "a calculated one from the Alexandria database", "space_group": "C2/m", "cell": {"a": 9.962, "b": 4.314, "c": 8.19, "beta": 115.31}, "sites": [["Sc", "2a", 0, 0, 0], ["Sc", "4i", 0.3348, 0, 0.3326], ["Zn", "4i", 0.3867, 0, 0.7187], ["Ga", "4i", 0.0585, 0, 0.3896], ["Ga", "4i", 0.2807, 0, 0.9429]]}}, "notes_on_the_results": {"notes": ["This is the lowest state found from eight collinear starts. The list's distances and energies, per Sc, are from rougher runs with fewer k-points, on the structure relaxed from parallel spins. With the two compared states relaxed and with the full k-points, the lowest of them loses its moments."]}, "run_times": {"relaxation_and_ground_state": ["The learned potential PET-MAD, first guess at the structure, which DFT may not use (9 atoms): 15 s on 4 vCPUs (AMD EPYC).", "r²SCAN single point, 10 runs (9 atoms): from 10 s (192 k-points, light settings) to 25 s (192 k-points, spin-polarised, light settings) on 4 vCPUs (AMD EPYC), summing to 2.8 min.", "r²SCAN single point, 8 runs: from 10 s (9 atoms, 576 k-points) to 30 s (9 atoms, 576 k-points, spin-polarised) on 16 vCPUs (AMD EPYC), summing to 2.3 min.", "r²SCAN relaxation, 2 runs (9 atoms): 14 s (240 k-points, 7 steps) and 20 s (576 k-points, 5 steps) on 16 vCPUs (AMD EPYC).", "r²SCAN single point with band energies (9 atoms, 288 k-points, bands at 414 k-points): 12 s on 16 vCPUs (AMD EPYC).", "Together these used 61 vCPU-minutes."]}}